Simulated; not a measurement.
{"conductor": "Re (hcp)", "boundary": "(10-12)[1-210] symmetric tilt boundary", "disorientation_deg": 86, "series": ["The resistance of grain boundaries in Re (hcp): symmetric tilt about [1-210]", "The resistance of grain boundaries in Re (hcp): twins by 180° about the boundary's normal", "The resistance of the (10-12)[1-210] symmetric tilt boundary in hcp conductors"], "method": "Landauer transmission at zero bias between two semi-infinite perfect crystals, from plane-wave PAW DFT in our DFT code, in r²SCAN, PBEsol, LAK (the meta-GGA of Lebeda, Aschebrock and Kümmel) and PBEsol+SOC (with spin–orbit coupling), all on one structure. The junction's potential comes from a slab of 60 atoms, with about 15 Å or more of each crystal, k-points that span 38 Å or more, a Gaussian smearing of 0.1 eV and no search for lower electronic states. Each crystal's potential comes from a bulk run of its own. The plane waves fade out smoothly around 420 eV in r²SCAN, 330 eV in PBEsol, 570 eV in LAK and 330 eV in PBEsol+SOC. The conductance per area, G, is averaged over the electrons' energies at 300 K, with the atoms at rest, and is summed over 880 inequivalent k-points in r²SCAN, which the program refined. With G₁ and G₂ the perfect crystals' ballistic conductances, the specific resistance is 1/G − (1/G₁ + 1/G₂)/2, a formula that takes the arriving electrons' directions to be randomised. 1 fΩ m² is 10⁻¹⁵ Ω m². In r²SCAN, PBEsol, LAK and PBEsol+SOC we left out the program's second self-consistent run, at 300 K and on refined k-points.", "structure_found_by": "The clean boundary is flat, ordered and at 0 K. 1,784 trials on interatomic potentials, ranked by the learned potential PET-MAD, proposed its forms. r²SCAN relaxed the best in a periodic bicrystal, whose boundaries are about 13 Å apart, and this is the lowest that ended soundly, or the simplest that ties with it. It was then set between two perfect crystals at r²SCAN's lattice, which were held at the offset of that bicrystal's grains, and r²SCAN relaxed the 20 Å between them again, in a slab with about 7 Å or more of each.", "tests": "On 15 ordered grain boundaries in 11 conductors, 25 Å of each crystal in the slab changed the resistance by at most 0.5%. Relaxing a region about 10 Å thicker around each of those boundaries changed its resistance by at most 2%. As a second code, SIESTA with TBtrans repeated 200 of our smaller ordered boundaries in PBEsol, on the same structures and by the same formula. Of those, 95 had a guest, and 183 were drawn at random. It gave no result on 2 more. Our DFT code's whole resistance differed from SIESTA's by a median 1.3%, and by at most 20%.", "lab_check": "This method missed its lab check. As a share of what measured polycrystals show for each boundary crossed, which is itself uncertain by up to twofold, the median resistance of clean coincidence boundaries was about 90% in Al, 20% in Cu and 20% in Ni. Against less certain measurements it was about 50% in Au and 80% in Mo. Aluminium's coherent twin resisted 9 times as much as in its one measurement, in each of two programs. Earlier studies by this method missed too, as real boundaries in bulk metals resisted more than the calculated ones.", "results": {"r²SCAN": {"specific_resistance_fOhm_m2": 0.628, "conductance_per_fOhm_m2": 0.7217, "perfect_crystal's_ballistic_conductance_per_fOhm_m2": 1.32, "percent_of_channels_reflected": 45.3, "program's_estimate_of_the_k_sum's_error_in_the_conductance_percent": 0.7}, "PBEsol": {"specific_resistance_fOhm_m2": 0.6, "conductance_per_fOhm_m2": 0.746, "perfect_crystal's_ballistic_conductance_per_fOhm_m2": 1.35, "percent_of_channels_reflected": 44.8, "program's_estimate_of_the_k_sum's_error_in_the_conductance_percent": 0.7}, "LAK": {"specific_resistance_fOhm_m2": 0.701, "conductance_per_fOhm_m2": 0.6652, "perfect_crystal's_ballistic_conductance_per_fOhm_m2": 1.25, "percent_of_channels_reflected": 46.7, "program's_estimate_of_the_k_sum's_error_in_the_conductance_percent": 0.7}, "PBEsol+SOC": {"specific_resistance_fOhm_m2": 0.813, "conductance_per_fOhm_m2": 0.5496, "perfect_crystal's_ballistic_conductance_per_fOhm_m2": 0.994, "percent_of_channels_reflected": 44.7, "program's_estimate_of_the_k_sum's_error_in_the_conductance_percent": 0.8}}, "range_across_methods_as_percent_of_their_mean": 31.1, "resistivity_that_one_such_boundary_across_a_line_every_10_nm_would_add_uOhm_cm": {"r²SCAN": 6.28, "PBEsol": 6.0, "LAK": 7.01, "PBEsol+SOC": 8.13}, "copper_calculated_likewise": {"boundary": "Σ5 (210)[001] symmetric tilt boundary", "specific_resistance_fOhm_m2": {"r²SCAN": 0.142, "PBEsol": 0.14, "LAK": 0.146}, "this_boundary's_over_that": {"r²SCAN": 4.4, "PBEsol": 4.3, "LAK": 4.8}}, "the_boundary": {"about": "In r²SCAN, for the clean boundary in the periodic bicrystal. A bond joins atoms within 3.32 Å. An atom is disturbed if its neighbours lie, as a root mean square, over a tenth of the shortest bond from their places in either grain.", "lattice_constants_A": [2.758, 2.758, 4.462], "energy_J_m2": 0.667, "excess_volume_A3_per_A2": -0.01, "repeat's_area_A2": 18.0, "the_boundary's_plane_is": "a mirror", "disturbed_atoms_per_nm2": 11.1, "net_bonds_missing_per_nm2": 0.0, "shortest_distances_A": {"bicrystal": {"Re–Re": 2.6}, "bulk": {"Re–Re": 2.74}}}, "its_electrons": {"method": "r²SCAN", "percent_reflected_at_0.15_eV_below_the_Fermi_level_at_it_and_0.15_eV_above": [46, 45, 46], "least_and_most_Bader_charge_e": {"between_the_crystals": {"Re": [-0.01, 0.02]}, "in_the_lower_crystal": {"Re": 0.0}}}, "structure": {"repeat_in_the_plane_A": [[2.7583, 0.0, 0.0], [0.0, 6.5371, 0.0]], "lower_crystal": {"fills_the_heights_below_A": 3.258, "vectors_A": [[-2.7583, 0.0, 0.0], [0.0, -6.5371, 0.0], [1.3791, 1.7457, 1.6305]], "atoms_A": [["Re", 0.0, 4.612, 6.247], ["Re", 1.379, 6.717, 5.16]]}, "atoms_between_A": [["Re", 0.0, 4.968, 3.524], ["Re", 1.379, 2.866, 4.619], ["Re", 1.379, 0.176, 5.161], ["Re", 0.0, 4.609, 6.245], ["Re", 0.0, 1.925, 6.786], ["Re", 1.379, 6.361, 7.882], ["Re", 1.379, 3.673, 8.404], ["Re", 0.0, 1.567, 9.534], ["Re", 0.0, 5.422, 10.053], ["Re", 1.379, 3.382, 11.079], ["Re", 1.379, 0.509, 11.681], ["Re", 0.0, 5.066, 13.038], ["Re", 0.0, 2.372, 13.038], ["Re", 1.379, 0.509, 14.395], ["Re", 1.379, 3.382, 14.997], ["Re", 0.0, 5.422, 16.023], ["Re", 0.0, 1.567, 16.541], ["Re", 1.379, 3.673, 17.671], ["Re", 1.379, 6.361, 18.194], ["Re", 0.0, 1.925, 19.29], ["Re", 0.0, 4.609, 19.83], ["Re", 1.379, 0.176, 20.915], ["Re", 1.379, 2.866, 21.457], ["Re", 0.0, 4.968, 22.551]], "upper_crystal": {"fills_the_heights_above_A": 22.818, "vectors_A": [[2.7583, 0.0, 0.0], [0.0, 6.5371, 0.0], [-1.3791, -1.7457, 1.6305]], "atoms_A": [["Re", 0.0, 1.925, 19.285], ["Re", -1.379, -0.179, 18.198]]}}, "run_times": ["r²SCAN relaxation between two leads, in our DFT code (42 atoms): 51 s on 16 vCPUs (AMD EPYC).", "r²SCAN transmission in our DFT code (60 atoms): 618 s on 16 vCPUs (Intel Xeon 6975P-C).", "PBEsol transmission in our DFT code (60 atoms): 456 s on 16 vCPUs (Intel Xeon).", "LAK transmission in our DFT code (60 atoms): 458 s on 16 vCPUs (AMD EPYC).", "PBEsol+SOC transmission in our DFT code (60 atoms): 131 s on one H100."]}